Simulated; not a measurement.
{"formula": "TiRh2Sn2", "space_group": "Pmmn", "property": "orbital make-up of the electronic states", "method": {"name": "r²SCAN, with Löwdin's projections of the states", "program": "our DFT code", "known_error": "In our tests on 61 crystals, our DFT code and VASP agreed within 0.05 eV on a centre and 1 point on a share nine times in ten, but another choice of orbitals often changes a share by 10 to 60% of itself, and typically moves a centre by 0.1 eV, or by 0.3 for an early metal's d and 0.7 for a metal's p."}, "notes": ["Our DFT code projects the states on free atoms' orbitals, made orthogonal by Löwdin's method, and our own script averages over energy, so counts and shares are approximate.", "A shell's centre is the mean energy of the middle 80% of its filled states, over all its element's atoms, and its marks are the means around their 10% and 90% points. Its count includes its share of the bonds, so a formally empty shell has one too.", "Energies are from the Fermi level, and states are counted down to −12 eV, or −17 for Ti 3d, Sn 5s and Sn 5p. A shell may have gaps between its marks, so its centre is a mean and needn't be a level. Weight in a distant band can pull a mark far out, and the centre too.", "Densities of states are of both spins, and are converged to about 5%, except beside narrow peaks and in dips. Those at the Fermi level are averaged over about 0.1 eV, so beside a steep edge they take in its tail.", "The rest of the states lies in shells that aren't named, such as most elements' outer s, or in no orbital, as between the atoms. Most metals' empty p shells aren't projected on, so their neighbours' counts and shares take in part of that weight.", "These states are calculated without spin–orbit coupling, which would split Sn 5p."], "caution": "The crystal's structure or ground state is in some doubt; see the notes after the results.", "values": {"filled_shells": {"Ti 3d": {"electrons_per_atom": 2.7, "centre_eV": -2.37, "lower_mark_eV": -5.0, "upper_mark_eV": -0.5}, "Rh 4d": {"electrons_per_atom": 8.4, "centre_eV": -3.17, "lower_mark_eV": -4.9, "upper_mark_eV": -1.6}, "Sn 5s": {"electrons_per_atom": 1.4, "centre_eV": -8.19, "lower_mark_eV": -10.1, "upper_mark_eV": -3.1}, "Sn 5p": {"electrons_per_atom": 2.7, "centre_eV": -3.71, "lower_mark_eV": -6.8, "upper_mark_eV": -1.0}}, "states_at_the_fermi_level_per_eV_per_atom": 0.39, "mean_states_per_eV_per_atom_in_ranges_from_the_fermi_level": {"−1.5 to 0 eV": 0.5, "−0.3 to 0 eV": 0.36, "0 to 0.3 eV": 0.5, "0 to 1.5 eV": 0.94}, "shares_at_the_fermi_level_percent": {"Rh 4d": 38, "Ti 3d": 33, "Sn 5p": 19, "Sn 5s": 3, "the rest": 6}, "states_at_the_fermi_level_per_eV_per_atom_of_its_element": {"Ti 3d": 0.65, "Rh 4d": 0.37, "Sn 5s": 0.032, "Sn 5p": 0.19}}, "structure": {"origin_choice": 2, "cell": {"a": 4.406, "b": 4.427, "c": 9.425}, "sites": [["Ti", "2a", 0.25, 0.25, 0.1709], ["Rh", "2b", 0.25, 0.75, 0.005], ["Rh", "2b", 0.25, 0.75, 0.679], ["Sn", "2a", 0.25, 0.25, 0.493], ["Sn", "2a", 0.25, 0.25, 0.8285]], "relaxed_in": "r²SCAN", "starting_structure": "a calculated one from the Alexandria database"}, "ground_state": {"method": "r²SCAN", "program": "our DFT code", "energy_above_hull_meV_per_atom": 21, "magnetic_order": "ferromagnetic", "kind_of_order_is_decided_in_this_method": false}, "notes_on_the_results": {"notes": ["Within 1.5 eV of the Fermi level the density of states, per eV and atom and averaged over about 0.1 eV, is highest (1.49) at +1.00 eV. Within 1.5 eV of the Fermi level it is lowest (0.33) at −0.50 eV.", "The remaining notes are on the crystal's structure and ground state.", "The magnetic order is undecided, since the lowest states are too close to rank with confidence. DFT often gives a metal weak moments that the real one lacks, so this one's may not be real."]}, "run_times": {"this_property": ["Our DFT code, r²SCAN single point with density of states (10 atoms, 256 k-points, 1,575-point k-mesh for the density of states, spin-polarised): 77 s on 16 vCPUs (AMD EPYC)."]}}